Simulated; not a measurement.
{"formula": "Sr2YTaO6", "space_group": "P2_1/c", "property": "relaxed structure and ground state", "method": {"name": "r²SCAN+rVV10", "program": "dft", "spin_orbit_shift_from": {"band gap": "r²SCAN+rVV10+SOC", "formation energy": "r²SCAN+rVV10+SOC"}, "in_general": "The crystal is relaxed with density functional theory in a plane-wave PAW code, using r²SCAN+rVV10, with spin. That is r²SCAN, a meta-GGA functional, with the nonlocal rVV10 term for dispersion forces. DFT starts from a learned potential's guess (PET-MAD or PET-OMat) where that lies near the starting structure, and from the starting structure too where the guess goes far. A few collinear magnetic orders are tried wherever a moment survives, and the relaxation keeps the starting symmetry unless such an order lowers it. All this is at 0 K, for perfectly ordered crystals, without zero-point energy, spin–orbit coupling or a Hubbard U."}, "structure": {"cell": {"a": 5.791, "b": 5.866, "c": 10.042, "beta": 125.03}, "sites": [["Sr", "4e", 0.2579, 0.0365, 0.7497], ["Y", "2a", 0, 0, 0], ["Ta", "2d", 0.5, 0, 0.5], ["O", "4e", 0.1841, 0.0239, 0.2653], ["O", "4e", 0.2668, 0.6965, 0.0412], ["O", "4e", 0.3512, 0.2249, 0.0449]], "relaxed_in": "r²SCAN+rVV10", "starting_structure": "a measured one from the Crystallography Open Database", "before_relaxation": {"space_group": "P2_1/c", "cell": {"a": 5.812, "b": 5.859, "c": 10.075, "beta": 125.08}, "sites": [["Sr", "4e", 0.2557, 0.0295, 0.7497], ["Y", "2a", 0, 0, 0], ["Ta", "2d", 0.5, 0, 0.5], ["O", "4e", 0.1883, 0.0196, 0.2635], ["O", "4e", 0.2658, 0.6984, 0.0384], ["O", "4e", 0.3441, 0.2259, 0.041]]}}, "values": {"volume_Å3_per_atom": 13.97, "density_g_per_cm3": 6.43, "formation_energy_eV_per_atom": -3.529, "cohesive_energy_eV_per_atom": 6.9, "band_gap_eV": 4.43, "least_direct_gap_eV": 4.47, "formation_energy_with_spin_orbit_eV_per_atom": -3.528, "band_gap_with_spin_orbit_eV": 4.38, "magnetic_order": "none"}, "measured": ["Measured at 293 K: a = 5.812 Å, b = 5.859 Å, c = 10.075 Å and β = 125.08° (Howard et al., Acta Crystallographica B, 2005; COD 2100266). The relaxed volume is 0.5% smaller. In the measured cell, the relaxed fractional coordinates put every atom within 0.05 Å of its measured place."], "notes_on_the_results": {"notes": ["Relaxed Sr₂YTaO₆: space group P2_1/c, 20 atoms in the primitive cell, 13.97 Å³ per atom, 6.43 g/cm³", "Neighbours: Sr has 8 O at 2.50 to 2.91 Å [2 more O at 3.33 to 3.34 Å]. Y has 6 O (4 at 2.23 and 2 at 2.24 Å) [YO₆ octahedron]. Ta has 6 O (4 at 1.99 and 2 at 2.00 Å) [TaO₆ octahedron]. O1 has 1 Ta at 1.99 Å, 1 Y at 2.23 Å and 2 Sr at 2.50 and 2.63 Å. O2 has 1 Ta at 1.99 Å, 1 Y at 2.23 Å and 3 Sr (1 at 2.53, 1 at 2.79 and 1 at 2.91 Å). O3 has 1 Ta at 2.00 Å, 1 Y at 2.24 Å and 3 Sr (1 at 2.52, 1 at 2.78 and 1 at 2.91 Å). The shortest Sr–Y distance is 3.41 Å and Sr–Ta 3.41 Å.", "Formation energy: −3.529 eV per atom, from fcc Sr (space group Fm-3m, ferromagnetic in r²SCAN+rVV10, unlike the real metal; the moments lower it by about 8 meV per atom), hcp Y (space group P6_3/mmc, ferromagnetic in r²SCAN+rVV10, unlike the real metal; the moments lower it by about 40 meV per atom), bcc Ta (space group Im-3m) and O₂ molecules.", "Magnetism: no moments survive from a start with parallel spins.", "Band gap (r²SCAN+rVV10): 4.43 eV, indirect, from a point near k = (0.17, 0, 0) to Γ. At their nearest, the two edges' k-points lie 0.22 Å⁻¹ apart. The least direct gap is 4.47 eV, at Γ. Here k is in the reciprocal axes of the conventional cell.", "Band gap in r²SCAN+rVV10, with spin–orbit coupling: 4.38 eV, against 4.43 eV without it. With it the least direct gap is 4.43 eV.", "In r²SCAN+rVV10 the coupling raises the formation energy by 0.001 eV per atom, to −3.528."]}, "run_times": {"this_calculation": ["r²SCAN+rVV10 single point, 2 runs (20 atoms): 8 s (36 k-points, spin-polarised) and 10 s (150 k-points) on 16 vCPUs (Intel Xeon).", "r²SCAN+rVV10 single point (20 atoms, 24 k-points): 20 s on 4 vCPUs (Intel Xeon).", "r²SCAN+rVV10 relaxation (20 atoms, 36 k-points, 5 steps): 7 s on 16 vCPUs (AMD EPYC).", "r²SCAN+rVV10 single point with band energies, 3 runs (20 atoms, 36 k-points): from 5 s (bands at 25 k-points) to 12 s (bands at 96 k-points) on 16 vCPUs, summing to 24 s.", "r²SCAN+rVV10+SOC single point with band energies (20 atoms, 24 k-points, bands at 15 k-points): 19 s on 16 vCPUs (Intel Xeon).", "Together these used 19 vCPU-minutes."]}}